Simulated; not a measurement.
{"formula": "MgNbRuIr", "space_group": "F-43m", "property": "Mössbauer parameters", "of": {"nucleus": "99Ru"}, "method": {"name": "r²SCAN", "program": "dft", "known_error": "In our tests its isomer shifts missed 11 measured ones by 0.06 mm/s on average, of a range of 1.9."}, "notes": ["The parameters are for atoms at rest. Velocities are for the γ ray of 89.4 keV.", "The isomer shift is against Ru metal, from the density at the nucleus by a straight line that is fitted to the measured shifts of 11 sites. Four of those are complex ions, which we calculated in salts of our own choice.", "The values leave out spin–orbit coupling."], "structure": {"cell": {"a": 6.244}, "sites": [["Mg", "4a", 0, 0, 0], ["Nb", "4b", 0.5, 0.5, 0.5], ["Ru", "4c", 0.25, 0.25, 0.25], ["Ir", "4d", 0.75, 0.75, 0.75]], "relaxed_in": "r²SCAN", "starting_structure": "a calculated one from the Open Quantum Materials Database"}, "values": {"sites": {"Ru": {"isomer_shift_mm_per_s": -0.26, "quadrupole_coupling_mm_per_s": 0}}}, "ground_state": {"method": "r²SCAN", "program": "dft", "energy_above_hull_meV_per_atom": 0, "magnetic_order": "none"}, "notes_on_the_results": {"notes": ["By Löwdin's projections, Ru's d orbitals hold 7.58 electrons. These counts move charge from anions to cations, so they compare only between sites with like neighbours, and to about 0.03 electron.", "The remaining notes are on the crystal's structure and ground state.", "Spin–orbit coupling takes the ground state's density of states at the Fermi level from 0.03 to 0.00 per eV per atom."]}, "run_times": {"this_property": ["r²SCAN single point with electric field gradients, 2 runs (4 atoms): 17 s (19×19×19 k-mesh) and 30 s (25×25×25 k-mesh) on 4 vCPUs (AMD EPYC).", "r²SCAN single point (4 atoms, 15×15×15 k-mesh): 13 s on 4 vCPUs (AMD EPYC).", "Together these used 4.0 vCPU-minutes."]}}